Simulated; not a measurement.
{"formula": "BaHg2F8", "space_group": "I422", "property": "Bader charges", "method": {"name": "r²SCAN, with Bader's analysis of the density", "program": "our DFT code", "known_error": "In our tests on over 100 crystals, our DFT code's and VASP's mean charges of an element differed by 0.01 e in the median, and by about 0.3 e at most, in perchlorates, where our DFT code's match a calculation with all the electrons."}, "notes": ["A Bader charge is not an oxidation state: in a salt it's usually smaller, and in an alloy it also counts how the atoms share the space.", "Our own script averages the atoms' charges, and gives any maximum of the density on a bond between two like atoms of a non-metal or metalloid to those atoms.", "The values leave out spin–orbit coupling.", "The remaining notes are on the crystal's structure and ground state.", "r²SCAN can choose the wrong magnetic order, or give one to a crystal that really has none."], "caution": "The crystal's structure or ground state is in some doubt; see the notes after the results.", "values": {"mean_charges_e": {"Ba": 1.77, "Hg": 1.62, "F": -0.63}, "mean_basin_volumes_Å3": {"Ba": 24.9, "Hg": 16.7, "F": 15.7}}, "structure": {"cell": {"a": 5.658, "c": 12.501}, "sites": [["Ba", "2a", 0, 0, 0], ["Hg", "4d", 0, 0.5, 0.25], ["F", "16k", 0.1859, 0.3047, 0.8598]], "relaxed_in": "r²SCAN", "starting_structure": "a calculated one from the Alexandria database"}, "ground_state": {"method": "r²SCAN", "program": "our DFT code", "energy_above_hull_meV_per_atom": 18, "magnetic_order": "antiferromagnetic", "kind_of_order_is_decided_in_this_method": false}, "notes_on_the_results": {"notes": ["The basins leave out 8% of the cell, where the density is under 0.001 electrons per bohr³.", "The remaining notes are on the crystal's structure and ground state.", "Another structure of this formula, one built by analogy with a form of BaSc₂F₈, in space group C2, lies 17 meV per atom below the crystal.", "The magnetic order is undecided, since the lowest states are too close to rank with confidence.", "The gap depends on the order: in r²SCAN and on the same k-points, another state, with a net moment of 2.0 μB per formula unit, has a gap that is 0.11 eV narrower.", "At its size, the gap in r²SCAN is typically 20 to 40% too narrow, by our tests, and can be under half the real one."]}, "run_times": {"this_property": ["Our DFT code, r²SCAN single point with Bader charges (22 atoms, 100 k-points, spin-polarised): 38 s on 16 vCPUs (AMD EPYC)."]}}